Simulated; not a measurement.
{"formula": "Hf3TiPt2N", "space_group": "Immm", "property": "optical response and colour of a metal", "method": {"name": "r²SCAN", "program": "dft", "known_error": "In our tests on 21 metals, its reflectance near 633 nm missed the measured one by 4 percentage points in the median, but by 19 to 28 in copper, TiN and AuAl₂, and in an earlier test by 38 in VN."}, "notes": ["The spectrum is that of independent particles, without local fields or spin–orbit coupling. The free electrons' damping isn't calculated, but taken as 0.1 eV. The transitions between bands are smeared by 0.1 eV, and their lifetimes, which would smooth peaks and dips, are left out.", "A reflectance is a flat surface's at normal incidence, and the colour is that of its mirror reflection in daylight. They and ε are means over polarisations. The film is free-standing and has that mean ε, and the sunlight is AM1.5G. The sphere is far smaller than the wavelength, and a value for a range is a mean over photon energy.", "The lowest plasmon is taken as the first energy at which ε₁ rises through zero with an ε₂ under 2, or under 5 if that zero is sharp. The strongest peak of energy loss can lie far higher. Over 8 eV ε₁ often grazes zero, so the plasmon can be many eV wide, and another zero could have counted. Its energy hasn't been tested against measurement."], "values": {"unscreened_plasma_energy_of_free_electrons_eV": 2.83, "least_unscreened_plasma_energy_over_polarisations_eV": 1.49, "polarisation_of_plasmon_and_onset": "along a", "lowest_plasmon_eV": 13.69, "interband_onset_eV": null, "reflectance_percent": {"450 nm": 48, "550 nm": 50, "633 nm": 52, "650 nm": 53}, "permittivity_at_633_nm": {"ε1": 2.0, "ε2": 20}, "interband_ε2": {"0.5 eV": 25, "0.75 eV": 33, "1 eV": 34, "1.25 eV": 34, "1.5 eV": 26, "2 eV": 20, "3 eV": 11, "5 eV": 13}, "colour_CIELAB": {"L*": 76, "a*": 1, "b*": 2, "C*": 3}, "sunlight_absorbed_by_an_opaque_piece_percent": 47, "daylight_through_a_10_nm_film_percent": 25, "width_of_hyperbolic_range_eV": 0.1, "absorption_of_a_small_sphere_in_water_um2_per_um3": {"400 to 700 nm": 15, "700 to 1350 nm": 4.5}, "mean_interband_ε2_from_800_to_2500_nm": 31}, "structure": {"cell": {"a": 4.099, "b": 4.298, "c": 13.586}, "sites": [["Hf", "2a", 0, 0, 0], ["Hf", "4j", 0.5, 0, 0.3235], ["Ti", "2c", 0.5, 0.5, 0], ["Pt", "4j", 0.5, 0, 0.1345], ["N", "2d", 0.5, 0, 0.5]], "relaxed_in": "r²SCAN", "starting_structure": "a calculated one from the Alexandria database"}, "ground_state": {"method": "r²SCAN", "program": "dft", "energy_above_hull_meV_per_atom": 106, "magnetic_order": "none"}, "notes_on_the_results": {"notes": ["The free electrons' plasma energy is 2.83 eV (3.7 along a, 2.9 along b and 1.5 along c). The plasmon is given for light polarised along a, where the crystal conducts best. That polarisation's ε₁ first rises through zero at 0.54 eV, but with an ε₂ of 26 that is too damped to count as a plasmon. The lowest zero that is sharp, or has little loss, is the plasmon at 13.69 eV.", "Up to 8 eV, the mean ε₂ of the transitions between bands has local peaks of 34 at 1.0 eV and 13 at 5.0 eV. For light polarised along a, the ε₂ of the transitions between bands is already over 1 at 0.3 eV, the lowest energy that is looked at, so no onset is given. A clear window, in which it stays under 1 just above the plasmon, is looked for only where the plasmon lies under 5 eV.", "At 633 nm, depending on the polarisation, it reflects 57% along a, 48% along b and 51% along c, a contrast of 9 points.", "The absorption of a small sphere of it in water has no strong, clear peak between 0.5 and 5 eV, but rises to 39 μm² per μm³ by 5 eV. The sphere's plasmon needs ε₁ near −3.5 and a small ε₂.", "From 0.3 eV, the lowest energy that is looked at, to 0.40 eV the crystal is hyperbolic: ε₁ is negative for one polarisation and positive for another, and in both larger in size than ε₂. The loss matters least at 0.30 eV, where ε is −88 + 53i along a, −25 + 49i along b and 32 + 14i along c. Its upper end is set by the negative ε₁, and just beyond it ε is −29 + 31i along a."]}, "run_times": {"this_property": ["r²SCAN single point with independent-particle optics (7 atoms, 480 k-points, 240-point k-mesh for the optics, 132 bands, k·p interpolation between the k-points): 2.3 min on 4 vCPUs (Intel Xeon)."]}}